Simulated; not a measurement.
{"step": "Ge–H + H in a bond of the channel → bare Ge + H₂, in a cell of charge +1", "site": "a dangling bond on Ge, backed by two Ge and one O", "place": "0.9 Å into the Ge from interface 1, Ge(001) under GeO₂", "stack": "GeO₂ on Ge(001)", "series": ["H that takes the H off one passivated site (at H99, a dangling bond on Ge, backed by two Ge and one O) in a stack of GeO₂ on Ge(001), by that H", "the step X–H + H in a bond of the channel → bare X + H₂, in a cell of charge +1 (X is the site's own atom), at the dangling bonds in a stack of GeO₂ on Ge(001)"], "model": "The clean cell has 193 atoms and is 11.4 × 11.4 Å in the plane. It repeats 18 Å of Ge and 11 Å of amorphous GeO₂, with no vacuum. In the plane the Ge has r²SCAN's lattice constant (a = 5.677 Å). The film is one small, fully bonded network of about 3.6 g/cm³, which stands in for the glass. The channel's atoms with one, two and three bonds to O number 4, 4 and 0 at interface 1, and 1, 4 and 3 at interface 2. The cell is one of 48 networks that were annealed by switching bonds under a model of springs, with six H atoms on chosen sorts of site. The learned potential PET-MAD relaxed the lowest, and r²SCAN chose among eight for a low energy, a clean gap, a small field in the channel and a usual density. The cell was aged until 47 anneals and pushes with PET-MAD proposed nothing that r²SCAN put 0.01 eV lower. r²SCAN then relaxed its atoms and its period. A real interface has many local structures, and this is only one.", "method": "Plane-wave PAW DFT in our DFT code, with waves that fade out about a cutoff of 510 eV and end at 561, the one k-point (¼, ¼, ¼) and 0.01 eV of Gaussian smearing. A model of springs sketched routes for this step, with its possible partners and the sides from which they meet. PET-MAD and another learned potential followed those, and proposed 2 routes. The meta-GGA r²SCAN took a single point at each one's top, and relaxed the ends of each, with all atoms free in a fixed lattice. It ran a climbing-image nudged elastic band of five inner images on 1 of them. The screened hybrid HSE06 then relaxed that route's ends and band again. The values in the double range-separated hybrid HISS are single points on HSE06's structures. A charge's periodic images are removed by this study's own solution of Komsa and Pasquarello's model for layered dielectrics. A band edge is the bulk's in the same functional, lined up by the potential in its layer. Every functional's start, top and end were solved with a search for lower electronic states. This is one step at one site of one model, and another mechanism can be lower. The energies have no vibrations, tunnelling or temperature.", "known_errors": "Against 10 measured activation energies of H₂'s reaction with dangling bonds and of the H's loss, with zero-point terms, HSE06 was 0.35 eV off on average (16% of their size). That missed our marks, but beat predicting no change between like cases. The others' mean misses were: HISS 0.36 eV (17%), r²SCAN 0.39 eV (18%). At the Si and Ge of a channel, its barriers counted from H₂ in the gas were on average 0.33 eV too low (21%), and its energies to free an H atom 0.48 eV too high (18%). Some of the measured barriers count from H₂ dissolved in the oxide, which could move that first error by 0.1 eV (6%) either way. Those are all in Si, SiGe, SiC or SiO₂, and no other material's, passivant's or step's energy was checked. This stack's HSE06 barrier for holes from Ge into amorphous GeO₂, as a mean over its interfaces, is 0.64 eV (16%) under the median of 3 laboratories' measurements, which span 0.9 eV. In 162 cases drawn at random, a wider search from another seed found a top over 0.1 eV lower in r²SCAN for 11, by up to 1.05 eV (65% of its barrier). In 124 cases, VASP's r²SCAN barrier on the same structures differed by 0.01 eV on average (0.9%). A site alone was relaxed once from the clean stack's structure, with no search for lower forms. ", "notes": ["In HSE06 the path passes a well of at least 0.32 eV, so it is more than one step, and only one of its tops was climbed.", "In r²SCAN the path passes a well of at least 0.63 eV, so it is more than one step, and only one of its tops was climbed."], "conventions": "The reaction energy is the end's less the start's. Each is this route's own local minimum, with the reactants or the products side by side, and their lowest form can lie well under it. Atoms keep their numbers in the clean stack, but for added ones and the site's own H, which follow those, and z runs across the layers. Each near atom is given in one periodic image, so a bond may cross the cell's edge. An IAO charge is an atom's charge in our DFT code's intrinsic atomic orbitals. This thin cell's gap is wider than the bulk's, so it can hold a carrier on atoms that it would leave in a thick layer.", "bonds_in_HSE06": {"broken": ["Ge81–H195", "Ge90–H195", "Ge91–H194"], "formed": ["Ge81–Ge90", "H194–H195"]}, "barrier_eV": {"HSE06": 1.25, "HISS": 1.41, "r²SCAN": 1.24}, "reverse_barrier_eV": {"HSE06": 1.2, "HISS": 1.3, "r²SCAN": 1.18}, "reaction_energy_eV": {"HSE06": 0.05, "HISS": 0.1, "r²SCAN": 0.07}, "eV over the neutral dangling bond alone, H₂ in the gas and a hole at the valence edge of Ge": {"start": {"HSE06": 0.22, "HISS": -0.03, "r²SCAN": 0.38}, "top": {"HSE06": 1.47, "HISS": 1.38, "r²SCAN": 1.62}, "end": {"HSE06": 0.27, "HISS": 0.08, "r²SCAN": 0.45}}, "agreement_of_the_functionals": {"spread_of_the_barrier": "0.17 eV, or 14% of HSE06's barrier", "all_give_the_reaction_energy_one_sign": true}, "paths": {"HSE06": {"distance_along_it_angstrom": [0.0, 1.24, 2.65, 3.78, 5.09, 6.39, 7.5], "uncorrected_energy_eV": [0.0, 0.47, 0.15, 1.25, 0.1, 0.08, 0.04], "lengths_angstrom": {"Ge81–Ge90": [3.31, 2.96, 2.48, 2.49, 2.48, 2.48, 2.48], "Ge81–H195": [1.63, 1.62, 1.62, 2.0, 3.21, 3.89, 3.35], "Ge90–H195": [1.75, 1.84, 2.95, 2.85, 3.44, 4.44, 3.71], "Ge91–H194": [1.51, 1.51, 1.51, 1.63, 2.12, 2.19, 2.22], "H194–H195": [3.59, 2.52, 2.18, 1.15, 0.77, 0.76, 0.76]}}, "r²SCAN": {"distance_along_it_angstrom": [0.0, 1.45, 2.95, 4.29, 5.57, 6.82, 7.95], "uncorrected_energy_eV": [0.0, 0.71, 0.07, 1.24, 0.13, 0.08, 0.07], "lengths_angstrom": {"Ge81–Ge90": [3.32, 2.83, 2.48, 2.49, 2.49, 2.49, 2.48], "Ge81–H195": [1.62, 1.59, 1.62, 2.01, 3.18, 3.78, 3.37], "Ge90–H195": [1.76, 1.96, 3.14, 2.83, 3.37, 4.14, 3.67], "Ge91–H194": [1.51, 1.51, 1.51, 1.63, 2.14, 2.33, 2.29], "H194–H195": [3.59, 2.42, 2.31, 1.15, 0.76, 0.75, 0.76]}}}, "hydrogen's_vibrations_in_r²SCAN": {"moving_atoms_with_all_others_held": ["H194", "H195"], "harmonic_modes_per_cm": {"start": [568, 579, 645, 650, 1766, 2196], "top": ["1302i", 467, 595, 881, 1522, 1800], "end": [250, 417, 432, 521, 650, 4110]}, "zero_point_energy_to_add_eV": {"barrier": {"H": -0.071, "D": -0.05}, "reverse_barrier": {"H": -0.069, "D": -0.049}, "reaction_energy": {"H": -0.001, "D": -0.001}}}, "rates": {"about": "Estimates as (kT/h) exp(−barrier/kT), with any zero-point term above, and with no entropy or tunnelling. They are for atoms that already lie as at that end, so the supply of a reactant isn't in them. A barrier under 0.15 eV has none, nor has a path with no top between its ends, or an end that is held or that lies over a dip. The isotope ratio is from the harmonic partition functions of the modes above. An error of 0.1 eV is a factor of 18 at 125 °C, and of 6 at 400 °C.", "forward at 125 °C": {"log10_per_second": {"HSE06": -2.0, "HISS": -4.0, "r²SCAN": -1.9}, "spread_in_decades": 2.1, "rate_over_that_with_D_for_every_moving_H": 2.1}, "forward at 400 °C": {"log10_per_second": {"HSE06": 4.3, "HISS": 3.1, "r²SCAN": 4.4}, "spread_in_decades": 1.3, "rate_over_that_with_D_for_every_moving_H": 1.7}, "reverse at 125 °C": {"log10_per_second": {"HSE06": -1.4, "HISS": -2.7, "r²SCAN": -1.1}, "spread_in_decades": 1.6, "rate_over_that_with_D_for_every_moving_H": 2.8}, "reverse at 400 °C": {"log10_per_second": {"HSE06": 4.7, "HISS": 3.9, "r²SCAN": 4.8}, "spread_in_decades": 0.9, "rate_over_that_with_D_for_every_moving_H": 2.2}}, "electrons_in_HSE06": {"gap of Ge, eV": 0.67, "start": {"iao_charges": {"H194": -0.02, "H195": -0.13, "Ge91": 0.62, "Ge81": 0.1, "Ge90": 1.11}}, "top": {"iao_charges": {"H194": 0.03, "H195": 0.14, "Ge91": 0.66, "Ge81": -0.12, "Ge90": 0.94}, "localised orbitals over the valence edge of Ge": [{"eV": 0.73, "spin": "both", "filling": 0.0, "largest_shares": {"Ge88": 0.11, "Ge91": 0.08, "H195": 0.07, "Ge96": 0.04}}]}, "end": {"iao_charges": {"H194": 0.08, "H195": 0.03, "Ge91": 0.76, "Ge81": -0.11, "Ge90": 0.95}, "localised orbitals over the valence edge of Ge": [{"eV": 0.77, "spin": "both", "filling": 0.0, "largest_shares": {"Ge91": 0.2, "Ge88": 0.06, "Ge81": 0.05, "H195": 0.05}}]}}, "ends_in_HSE06": {"start": [{"atom": "H194", "bonds_angstrom": {"Ge91": 1.51}}, {"atom": "H195", "bonds_angstrom": {"Ge81": 1.626, "Ge90": 1.754}, "bond_angles_degrees": [156.8]}, {"atom": "Ge91", "bonds_angstrom": {"H194": 1.51, "O165": 1.757, "Ge81": 2.426, "Ge88": 2.446}, "bond_angles_degrees": [101.8, 105.5, 106.5, 107.4, 111.5, 123.0]}, {"atom": "Ge81", "bonds_angstrom": {"H195": 1.626, "Ge91": 2.426, "Ge73": 2.427, "Ge76": 2.434}, "bond_angles_degrees": [100.7, 101.7, 106.8, 108.4, 118.1, 118.6]}, {"atom": "Ge90", "bonds_angstrom": {"O158": 1.733, "O170": 1.737, "H195": 1.754, "Ge82": 2.475}, "bond_angles_degrees": [92.8, 94.3, 104.1, 107.7, 122.7, 125.3]}], "end": [{"atom": "H194", "bonds_angstrom": {"H195": 0.764}}, {"atom": "H195", "bonds_angstrom": {"H194": 0.764}}, {"atom": "Ge91", "bonds_angstrom": {"O165": 1.729, "Ge81": 2.427, "Ge88": 2.439}, "bond_angles_degrees": [109.5, 112.0, 122.2]}, {"atom": "Ge81", "bonds_angstrom": {"Ge91": 2.427, "Ge76": 2.445, "Ge73": 2.476, "Ge90": 2.481}, "bond_angles_degrees": [93.4, 106.0, 109.3, 111.5, 115.0, 121.0]}, {"atom": "Ge90", "bonds_angstrom": {"O158": 1.761, "O170": 1.772, "Ge82": 2.469, "Ge81": 2.481}, "bond_angles_degrees": [105.1, 106.5, 108.0, 108.0, 111.9, 117.0]}]}, "near_atoms_in_HSE06_angstrom": {"start": {"H195": [1.08, -1.7, -1.18], "H194": [-0.62, 0.67, 0.92], "Ge91": [-1.36, 0.34, -0.35], "Ge81": [0.09, -0.7, -1.99], "O165": [-2.55, -0.87, 0.1], "O145": [0.78, 2.48, 1.35], "Ge90": [2.37, -2.15, -0.08], "O158": [1.31, -2.52, 1.23], "O170": [3.15, -0.64, 0.29], "O148": [-0.2, -1.23, 3.21], "Ge76": [1.68, 0.69, -3.19], "Ge115": [1.31, -2.01, 2.92], "O156": [-1.98, 2.54, 2.08], "Ge92": [1.62, 3.46, 0.07], "Ge88": [-2.51, 2.03, -1.7], "Ge126": [-0.36, 3.05, 2.57], "O144": [2.57, -0.83, 3.09], "Ge73": [-1.22, -2.3, -3.27], "Ge94": [-3.72, -2.06, -0.44], "O187": [-3.02, -0.97, 2.95], "Ge95": [4.36, 0.54, -0.35], "Ge117": [-1.7, -1.07, 4.08], "O147": [-0.09, 2.65, 4.24], "Ge82": [3.32, -3.79, -1.67], "Ge80": [-4.01, 0.67, -3.1], "Ge70": [-2.64, -0.78, -4.56], "Ge77": [4.56, -2.2, -3.11], "O134": [2.7, -5.2, 2.03]}, "top, those over 0.1 Å from the start": {"H195": [0.0, 0.0, 0.0], "H194": [-0.57, 0.67, 0.75], "Ge91": [-1.55, 0.38, -0.52], "Ge81": [0.36, -0.86, -1.78], "O145": [0.75, 2.38, 1.29], "Ge90": [2.05, -1.95, -0.32], "O158": [1.23, -2.51, 1.14], "Ge115": [1.3, -2.01, 2.81], "O156": [-1.99, 2.44, 2.07], "Ge88": [-2.61, 2.14, -1.87], "Ge73": [-1.13, -2.27, -3.14], "Ge82": [3.21, -3.7, -1.6]}, "end, those over 0.1 Å from the start": {"H195": [-0.3, 0.55, 1.13], "H194": [-0.75, -0.01, 1.39], "Ge91": [-1.42, 0.28, -0.7], "Ge81": [0.4, -0.89, -1.81], "O165": [-2.57, -0.81, -0.01], "O145": [0.69, 2.4, 1.24], "Ge90": [2.04, -1.95, -0.28], "O158": [1.19, -2.47, 1.17], "Ge88": [-2.59, 2.14, -1.76], "Ge73": [-1.13, -2.27, -3.18], "O147": [-0.12, 2.56, 4.18], "Ge82": [3.2, -3.69, -1.59]}}, "run_times": ["r²SCAN relaxation in our DFT code (193 atoms): 119 s on 16 vCPUs (AMD EPYC).", "r²SCAN single point with a search for lower states in our DFT code, 5 runs (192 to 194 atoms): 150 to 623 s each on 16 vCPUs (AMD EPYC, AMD EPYC 9R45, Intel Xeon).", "sketches of the reaction's routes from a model of springs: 2 s on 2 vCPUs (AMD EPYC).", "searches for saddles and their ends with a learned potential, and not DFT (194 atoms): 27 s on one shared H100.", "r²SCAN single point in our DFT code, 2 runs (194 atoms): 49 to 67 s each on 16 vCPUs (AMD EPYC).", "r²SCAN relaxation of a reaction's end in our DFT code, 5 runs (192 to 194 atoms): 145 to 879 s each on 16 vCPUs (AMD EPYC, Intel Xeon).", "search of the reaction's routes with the learned potential PET-MAD (194 atoms): 371 s on 16 vCPUs (Intel Xeon).", "r²SCAN elastic band in our DFT code (194 atoms): 1,024 s on 32 vCPUs (Intel Xeon).", "HSE06 relaxation in our DFT code (193 atoms): 317 s on 32 vCPUs (AMD EPYC).", "HSE06 single point with a search for lower states in our DFT code, 2 runs (192 to 193 atoms): 48 to 64 s each on one H200.", "HSE06 relaxation of a reaction's end in our DFT code (194 atoms): 438 s on 32 vCPUs (AMD EPYC 9755).", "HSE06 relaxation of a reaction's end in our DFT code (194 atoms): 18 s on one H100.", "HSE06 elastic band in our DFT code (194 atoms): 142 s on one H100.", "HSE06 single point with a search for lower states in our DFT code, 3 runs (194 atoms): 767 to 2,238 s each on 32 vCPUs (AMD EPYC, Intel Xeon).", "HSE06 relaxation of a reaction's end in our DFT code (192 atoms): 31 s on one H200.", "HISS single point with a search for lower states in our DFT code, 3 runs (194 atoms): 1,340 to 1,966 s each on 32 vCPUs (Intel Xeon).", "HISS single point with a search for lower states in our DFT code, 2 runs (192 to 193 atoms): 60 to 76 s each on one H200.", "r²SCAN displacements of hydrogen in our DFT code, 3 runs (194 atoms): 382 to 788 s each on 16 vCPUs (AMD EPYC 9R45, Intel Xeon 6975P-C)."]}